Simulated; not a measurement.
{"material": "amorphous P₀.₆Hf₀.₄O₁.₉₇N₀.₂₂ on 4H-SiC", "family": "amorphous insulators on GaN and silicon carbide", "design": {"channel": "4H-SiC", "host": "P", "guest": "Hf", "share": 0.4, "nitrogen": 0.1}, "what": "one periodic stack of amorphous P₀.₆Hf₀.₄O₁.₉₇N₀.₂₂ and 4H-SiC(0001), with two interfaces", "formula": "Hf12C120H24N8O69P18Si120", "method": "Quenched from the melt with the learned potential PET-MAD, and partly relaxed in r²SCAN with the channel's inner planes held. The barriers use this stack's line-up, HSE06 edges for the channel, and dielectric-dependent PBE0 edges for the vibrating glass. The channel is two mirrored halves, whose backs are capped with hydrogen and face each other across a gap.", "check_against_measurements": {"summary": "Barriers for holes were compared with 18 photoemission values from three groups, mostly of simple oxides on GaN. A change of insulator within one group's values was 0.63 eV off, against 1.03 eV for predicting no change, but among the metal oxides alone it was hardly better than predicting no change. Barriers for electrons failed the same check (1.6 eV off, no better than no change), and oxynitrides, the interface's own dipole and the other properties are unchecked.", "properties": {"barrier for holes": {"bar": "missed, with an error in a change of 0.63 eV, where 0.5 was allowed and predicting no change gives 1.03", "least_change_taken_as_resolved": "0.65 eV"}}, "failed": {"barrier for electrons": "an error in a change of 1.63 eV, against a bar of 0.50 and 1.60 for predicting no change"}}, "known_limit": "Against 12 measured cases on GaN and SiC, ten of this method's conduction edges were within about 0.8 eV, as often high as low. MgO's was about 3 eV too low, and that of an oxide of Al and Ti 1.5 eV too high. So a change in the barrier for electrons between insulators was no better than predicting none.", "caveats": ["By our own rule, a cell is partly crystallised if its cations' strongest Bragg peak is over half a perfect crystal's. Glassy ones have 0.15 to 0.4 of it, and some lie between.", "The hybrid's gaps of these glasses can miss those of real films by about 2 eV either way. Silica's is 9.9 eV against a measured 8.9 (Afanas'ev and Stesmans, 2000), and MgO's barriers on GaN are 2.3 eV for holes and 0.1 for electrons, against a measured 1.2 and 2.8 (Supardan and colleagues, 2019)."], "quench_ps": 13.8, "partly_crystallised": false, "strongest_bragg_peak_of_the_cations": 0.299, "barriers_ev": {"electrons": 2.569, "holes": 1.944}, "r2scan_gap_at_one_k_point_ev": 2.875, "largest_force_left_ev_angstrom": 0.149, "structure_from_learned_potential": {"lattice_angstrom": [[9.228, 5.328, 0.0], [-9.228, 5.328, 0.0], [0.0, 0.0, 44.932]], "sites_fractional": [["Si", 0.998, 0.5022, 0.6116], ["Si", 0.1637, 0.8297, 0.6109], ["Si", 0.0104, 0.0027, 0.6098], ["Si", 0.1649, 0.331, 0.611], ["Si", 0.3262, 0.6657, 0.6093], ["Si", 0.3334, 0.1688, 0.6063], ["Si", 0.5015, 0.5086, 0.6101], ["Si", 0.6666, 0.8381, 0.6086], ["Si", 0.4957, 0.0038, 0.6085], ["Si", 0.6634, 0.3336, 0.6099], ["Si", 0.8376, 0.6781, 0.6135], ["Si", 0.8292, 0.1617, 0.6113], ["C", 0.1621, 0.6654, 0.5949], ["C", 0.3295, 0.9995, 0.5952], ["C", 0.1689, 0.1701, 0.5945], ["C", 0.3316, 0.5002, 0.5966], ["C", 0.4972, 0.8361, 0.5964], ["C", 0.5007, 0.3389, 0.5959], ["C", 0.6689, 0.6718, 0.5966], ["C", 0.838, 0.002, 0.5966], ["C", 0.6665, 0.1681, 0.5961], ["C", 0.8299, 0.5034, 0.5986], ["C", 0.0012, 0.834, 0.5959], ["C", 0.9962, 0.3318, 0.5982], ["Si", 0.1654, 0.6662, 0.5538], ["Si", 0.3318, 0.9989, 0.5533], ["Si", 0.1668, 0.1671, 0.5531], ["Si", 0.3327, 0.4996, 0.5542], ["Si", 0.4991, 0.8338, 0.5539], ["Si", 0.5005, 0.335, 0.5535], ["Si", 0.6677, 0.6677, 0.5542], ["Si", 0.8347, 0.0006, 0.5541], ["Si", 0.6673, 0.1672, 0.5538], ["Si", 0.8329, 0.5013, 0.555], ["Si", 0.9999, 0.8328, 0.5542], ["Si", 0.9992, 0.333, 0.5549], ["C", 0.1667, 0.5, 0.54], ["C", 0.3333, 0.8333, 0.54], ["C", 0.1667, 1.0, 0.54], ["C", 0.3333, 0.3333, 0.54], ["C", 0.5, 0.6667, 0.54], ["C", 0.5, 0.1667, 0.54], ["C", 0.6667, 0.5, 0.54], ["C", 0.8333, 0.8333, 0.54], ["C", 0.6667, 1.0, 0.54], ["C", 0.8333, 0.3333, 0.54], ["C", 0.0, 0.6667, 0.54], ["C", 0.0, 0.1667, 0.54], ["Si", 0.1667, 0.5, 0.4978], ["Si", 0.3333, 0.8333, 0.4978], ["Si", 0.1667, 1.0, 0.4978], ["Si", 0.3333, 0.3333, 0.4978], ["Si", 0.5, 0.6667, 0.4978], ["Si", 0.5, 0.1667, 0.4978], ["Si", 0.6667, 0.5, 0.4978], ["Si", 0.8333, 0.8333, 0.4978], ["Si", 0.6667, 1.0, 0.4978], ["Si", 0.8333, 0.3333, 0.4978], ["Si", 0.0, 0.6667, 0.4978], ["Si", 0.0, 0.1667, 0.4978], ["C", 0.1667, 0.6667, 0.4838], ["C", 0.3333, 0.0, 0.4838], ["C", 0.1667, 0.1667, 0.4838], ["C", 0.3333, 0.5, 0.4838], ["C", 0.5, 0.8333, 0.4838], ["C", 0.5, 0.3333, 0.4838], ["C", 0.6667, 0.6667, 0.4838], ["C", 0.8333, 0.0, 0.4838], ["C", 0.6667, 0.1667, 0.4838], ["C", 0.8333, 0.5, 0.4838], ["C", 0.0, 0.8333, 0.4838], ["C", 0.0, 0.3333, 0.4838], ["Si", 0.1667, 0.6667, 0.4418], ["Si", 0.3333, 0.0, 0.4418], ["Si", 0.1667, 0.1667, 0.4418], ["Si", 0.3333, 0.5, 0.4418], ["Si", 0.5, 0.8333, 0.4418], ["Si", 0.5, 0.3333, 0.4418], ["Si", 0.6667, 0.6667, 0.4418], ["Si", 0.8333, 0.0, 0.4418], ["Si", 0.6667, 0.1667, 0.4418], ["Si", 0.8333, 0.5, 0.4418], ["Si", 0.0, 0.8333, 0.4418], ["Si", 0.0, 0.3333, 0.4418], ["C", 1.0, 0.5, 0.4279], ["C", 0.1667, 0.8333, 0.4279], ["C", 0.0, 0.0, 0.4279], ["C", 0.1667, 0.3333, 0.4279], ["C", 0.3333, 0.6667, 0.4279], ["C", 0.3333, 0.1667, 0.4279], ["C", 0.5, 0.5, 0.4279], ["C", 0.6667, 0.8333, 0.4279], ["C", 0.5, 1.0, 0.4279], ["C", 0.6667, 0.3333, 0.4279], ["C", 0.8333, 0.6667, 0.4279], ["C", 0.8333, 0.1667, 0.4279], ["Si", 1.0, 0.5, 0.3858], ["Si", 0.1667, 0.8333, 0.3858], ["Si", 0.0, 0.0, 0.3858], ["Si", 0.1667, 0.3333, 0.3858], ["Si", 0.3333, 0.6667, 0.3858], ["Si", 0.3333, 0.1667, 0.3858], ["Si", 0.5, 0.5, 0.3858], ["Si", 0.6667, 0.8333, 0.3858], ["Si", 0.5, 1.0, 0.3858], ["Si", 0.6667, 0.3333, 0.3858], ["Si", 0.8333, 0.6667, 0.3858], ["Si", 0.8333, 0.1667, 0.3858], ["C", 0.1667, 0.6667, 0.3717], ["C", 0.3333, 0.0, 0.3717], ["C", 0.1667, 0.1667, 0.3717], ["C", 0.3333, 0.5, 0.3717], ["C", 0.5, 0.8333, 0.3717], ["C", 0.5, 0.3333, 0.3717], ["C", 0.6667, 0.6667, 0.3717], ["C", 0.8333, 0.0, 0.3717], ["C", 0.6667, 0.1667, 0.3717], ["C", 0.8333, 0.5, 0.3717], ["C", 0.0, 0.8333, 0.3717], ["C", 0.0, 0.3333, 0.3717], ["H", 0.1667, 0.6667, 0.3479], ["H", 0.3333, 0.0, 0.3479], ["H", 0.1667, 0.1667, 0.3479], ["H", 0.3333, 0.5, 0.3479], ["H", 0.5, 0.8333, 0.3479], ["H", 0.5, 0.3333, 0.3479], ["H", 0.6667, 0.6667, 0.3479], ["H", 0.8333, 0.0, 0.3479], ["H", 0.6667, 0.1667, 0.3479], ["H", 0.8333, 0.5, 0.3479], ["H", 0.0, 0.8333, 0.3479], ["H", 0.0, 0.3333, 0.3479], ["Si", 0.0003, 0.5008, 0.0037], ["Si", 0.1747, 0.8368, 0.9975], ["Si", 0.9987, 0.0001, 0.0005], ["Si", 0.1654, 0.3354, 0.0009], ["Si", 0.3268, 0.6608, 0.0007], ["Si", 0.335, 0.17, 0.9995], ["Si", 0.4996, 0.5009, 0.0], ["Si", 0.6709, 0.8353, 1.0], ["Si", 0.5016, 0.0025, 0.9991], ["Si", 0.6679, 0.3346, 0.9987], ["Si", 0.8359, 0.6725, 0.0002], ["Si", 0.8329, 0.174, 0.9995], ["C", 0.1672, 0.6695, 0.0147], ["C", 0.3353, 0.0031, 0.0132], ["C", 0.1656, 0.1673, 0.0131], ["C", 0.3334, 0.5001, 0.0148], ["C", 0.4992, 0.8308, 0.0118], ["C", 0.5018, 0.3354, 0.0136], ["C", 0.6678, 0.6682, 0.0138], ["C", 0.8336, 0.0038, 0.0136], ["C", 0.6653, 0.168, 0.0141], ["C", 0.8335, 0.5037, 0.0133], ["C", 0.005, 0.8358, 0.0131], ["C", 0.0006, 0.3345, 0.0156], ["Si", 0.1671, 0.6678, 0.0565], ["Si", 0.3337, 0.0008, 0.0555], ["Si", 0.1663, 0.1666, 0.0559], ["Si", 0.3333, 0.5001, 0.0565], ["Si", 0.4999, 0.8327, 0.0554], ["Si", 0.5004, 0.3332, 0.0557], ["Si", 0.6668, 0.6668, 0.0561], ["Si", 0.8332, 0.0009, 0.0559], ["Si", 0.6659, 0.1669, 0.0558], ["Si", 0.8328, 0.5007, 0.0561], ["Si", 0.0015, 0.8337, 0.0557], ["Si", 0.0, 0.333, 0.0568], ["C", 0.1667, 0.5, 0.0699], ["C", 0.3333, 0.8333, 0.0699], ["C", 0.1667, 1.0, 0.0699], ["C", 0.3333, 0.3333, 0.0699], ["C", 0.5, 0.6667, 0.0699], ["C", 0.5, 0.1667, 0.0699], ["C", 0.6667, 0.5, 0.0699], ["C", 0.8333, 0.8333, 0.0699], ["C", 0.6667, 1.0, 0.0699], ["C", 0.8333, 0.3333, 0.0699], ["C", 0.0, 0.6667, 0.0699], ["C", 0.0, 0.1667, 0.0699], ["Si", 0.1667, 0.5, 0.1121], ["Si", 0.3333, 0.8333, 0.1121], ["Si", 0.1667, 1.0, 0.1121], ["Si", 0.3333, 0.3333, 0.1121], ["Si", 0.5, 0.6667, 0.1121], ["Si", 0.5, 0.1667, 0.1121], ["Si", 0.6667, 0.5, 0.1121], ["Si", 0.8333, 0.8333, 0.1121], ["Si", 0.6667, 1.0, 0.1121], ["Si", 0.8333, 0.3333, 0.1121], ["Si", 0.0, 0.6667, 0.1121], ["Si", 0.0, 0.1667, 0.1121], ["C", 0.1667, 0.6667, 0.1261], ["C", 0.3333, 0.0, 0.1261], ["C", 0.1667, 0.1667, 0.1261], ["C", 0.3333, 0.5, 0.1261], ["C", 0.5, 0.8333, 0.1261], ["C", 0.5, 0.3333, 0.1261], ["C", 0.6667, 0.6667, 0.1261], ["C", 0.8333, 0.0, 0.1261], ["C", 0.6667, 0.1667, 0.1261], ["C", 0.8333, 0.5, 0.1261], ["C", 0.0, 0.8333, 0.1261], ["C", 0.0, 0.3333, 0.1261], ["Si", 0.1667, 0.6667, 0.1681], ["Si", 0.3333, 0.0, 0.1681], ["Si", 0.1667, 0.1667, 0.1681], ["Si", 0.3333, 0.5, 0.1681], ["Si", 0.5, 0.8333, 0.1681], ["Si", 0.5, 0.3333, 0.1681], ["Si", 0.6667, 0.6667, 0.1681], ["Si", 0.8333, 0.0, 0.1681], ["Si", 0.6667, 0.1667, 0.1681], ["Si", 0.8333, 0.5, 0.1681], ["Si", 0.0, 0.8333, 0.1681], ["Si", 0.0, 0.3333, 0.1681], ["C", 1.0, 0.5, 0.182], ["C", 0.1667, 0.8333, 0.182], ["C", 0.0, 0.0, 0.182], ["C", 0.1667, 0.3333, 0.182], ["C", 0.3333, 0.6667, 0.182], ["C", 0.3333, 0.1667, 0.182], ["C", 0.5, 0.5, 0.182], ["C", 0.6667, 0.8333, 0.182], ["C", 0.5, 1.0, 0.182], ["C", 0.6667, 0.3333, 0.182], ["C", 0.8333, 0.6667, 0.182], ["C", 0.8333, 0.1667, 0.182], ["Si", 1.0, 0.5, 0.2241], ["Si", 0.1667, 0.8333, 0.2241], ["Si", 0.0, 0.0, 0.2241], ["Si", 0.1667, 0.3333, 0.2241], ["Si", 0.3333, 0.6667, 0.2241], ["Si", 0.3333, 0.1667, 0.2241], ["Si", 0.5, 0.5, 0.2241], ["Si", 0.6667, 0.8333, 0.2241], ["Si", 0.5, 1.0, 0.2241], ["Si", 0.6667, 0.3333, 0.2241], ["Si", 0.8333, 0.6667, 0.2241], ["Si", 0.8333, 0.1667, 0.2241], ["C", 0.1667, 0.6667, 0.2382], ["C", 0.3333, 0.0, 0.2382], ["C", 0.1667, 0.1667, 0.2382], ["C", 0.3333, 0.5, 0.2382], ["C", 0.5, 0.8333, 0.2382], ["C", 0.5, 0.3333, 0.2382], ["C", 0.6667, 0.6667, 0.2382], ["C", 0.8333, 0.0, 0.2382], ["C", 0.6667, 0.1667, 0.2382], ["C", 0.8333, 0.5, 0.2382], ["C", 0.0, 0.8333, 0.2382], ["C", 0.0, 0.3333, 0.2382], ["H", 0.1667, 0.6667, 0.262], ["H", 0.3333, 0.0, 0.262], ["H", 0.1667, 0.1667, 0.262], ["H", 0.3333, 0.5, 0.262], ["H", 0.5, 0.8333, 0.262], ["H", 0.5, 0.3333, 0.262], ["H", 0.6667, 0.6667, 0.262], ["H", 0.8333, 0.0, 0.262], ["H", 0.6667, 0.1667, 0.262], ["H", 0.8333, 0.5, 0.262], ["H", 0.0, 0.8333, 0.262], ["H", 0.0, 0.3333, 0.262], ["O", 0.2154, 0.1855, 0.9027], ["Hf", 0.3388, 0.3401, 0.9381], ["O", 0.7962, 0.0446, 0.756], ["Hf", 0.3653, 0.8877, 0.93], ["N", 0.6217, 0.967, 0.6923], ["O", 0.4849, 0.4954, 0.964], ["O", 0.4917, 0.7914, 0.7373], ["Hf", 0.1879, 0.1679, 0.6737], ["O", 0.819, 0.8369, 0.7315], ["O", 0.1715, 0.5785, 0.8032], ["P", 0.1432, 0.4866, 0.9509], ["O", 0.4297, 0.0538, 0.8191], ["O", 0.957, 0.6553, 0.768], ["N", 0.0914, 0.474, 0.9175], ["O", 0.3293, 0.1863, 0.9633], ["O", 0.7019, 0.8372, 0.9628], ["O", 0.6923, 0.4165, 0.7962], ["P", 0.2248, 0.5574, 0.8933], ["N", 0.3773, 0.4122, 0.692], ["P", 0.7332, 0.9832, 0.6681], ["Hf", 0.8912, 0.8044, 0.6909], ["Hf", 0.5052, 0.2388, 0.793], ["O", 0.6631, 0.8535, 0.6451], ["O", 0.1615, 0.8949, 0.7512], ["O", 0.8534, 0.7124, 0.6491], ["P", 0.2116, 0.0523, 0.8868], ["N", 0.185, 0.5818, 0.8616], ["P", 0.7838, 0.1505, 0.7786], ["P", 0.2812, 0.3713, 0.8014], ["O", 0.5707, 0.9089, 0.822], ["Hf", 0.8917, 0.5383, 0.8062], ["Hf", 0.353, 0.339, 0.8631], ["O", 0.3756, 0.1859, 0.7597], ["O", 0.6681, 0.6112, 0.6935], ["O", 0.1631, 0.304, 0.6464], ["P", 0.2472, 0.4194, 0.7096], ["Hf", 0.3278, 0.6545, 0.767], ["O", 0.379, 0.8463, 0.7863], ["O", 0.462, 0.1619, 0.6922], ["O", 0.5545, 0.9416, 0.9045], ["O", 0.9747, 0.9756, 0.9632], ["N", 0.6994, 0.11, 0.8594], ["O", 0.3447, 0.809, 0.6964], ["O", 0.0609, 0.9333, 0.8786], ["O", 0.1871, 0.2652, 0.7781], ["O", 0.6863, 0.3459, 0.963], ["P", 0.8395, 0.8399, 0.9489], ["O", 0.0013, 0.5124, 0.6474], ["O", 0.3537, 0.1718, 0.6446], ["O", 0.5198, 0.5331, 0.6465], ["O", 0.7707, 0.4662, 0.9017], ["O", 0.7239, 0.811, 0.7849], ["P", 0.6416, 0.4667, 0.888], ["O", 0.4884, 0.0319, 0.6454], ["O", 0.5721, 0.3926, 0.858], ["N", 0.6151, 0.1083, 0.7823], ["O", 0.8796, 0.306, 0.7731], ["O", 0.0532, 0.016, 0.6448], ["O", 0.4971, 0.3902, 0.9067], ["O", 0.9613, 0.4204, 0.8313], ["Hf", 0.8075, 0.3194, 0.9318], ["O", 0.8457, 0.8444, 0.9162], ["P", 0.5184, 0.5587, 0.681], ["O", 0.8245, 0.1035, 0.8105], ["O", 0.7815, 0.9164, 0.849], ["O", 0.1645, 0.4805, 0.6934], ["O", 0.8211, 0.1564, 0.9094], ["P", 0.6708, 0.0925, 0.8943], ["O", 0.6211, 0.1958, 0.9076], ["O", 0.0088, 0.7099, 0.7114], ["O", 0.2929, 0.1288, 0.8584], ["O", 0.2002, 0.8368, 0.9618], ["O", 0.3845, 0.3203, 0.816], ["P", 0.129, 0.4876, 0.8324], ["O", 0.6794, 0.6255, 0.8836], ["O", 0.8382, 0.7024, 0.9629], ["O", 0.8605, 0.9766, 0.6813], ["O", 0.8889, 0.6769, 0.8365], ["O", 0.1685, 0.6629, 0.744], ["O", 0.4842, 0.6838, 0.6875], ["O", 0.6272, 0.3019, 0.6471], ["P", 0.0747, 0.7342, 0.744], ["O", 0.1477, 0.2501, 0.7144], ["O", 0.3092, 0.4679, 0.8943], ["O", 0.9872, 0.9914, 0.771], ["Hf", 0.1688, 0.093, 0.7466], ["O", 0.8361, 0.2016, 0.9645], ["O", 0.1669, 0.8178, 0.6468], ["P", 0.4908, 0.1655, 0.6604], ["Hf", 0.8555, 0.792, 0.8661], ["O", 0.3844, 0.5276, 0.7915], ["O", 0.3103, 0.6595, 0.6448], ["P", 0.7246, 0.0143, 0.8375], ["O", 0.7965, 0.1265, 0.6485], ["O", 0.3203, 0.7062, 0.9078], ["O", 0.2971, 0.4945, 0.7391], ["O", 0.2848, 0.6313, 0.9634], ["O", 0.499, 0.992, 0.9632], ["O", 0.0102, 0.4917, 0.9664], ["O", 0.2895, 0.9924, 0.9052], ["Hf", 0.1672, 0.6585, 0.6727], ["P", 0.4947, 0.9755, 0.802], ["N", 0.1686, 0.3565, 0.9621], ["P", 0.8253, 0.9053, 0.762], ["P", 0.4897, 0.8217, 0.7042], ["N", 0.2015, 0.3776, 0.8325], ["O", 0.1017, 0.002, 0.7035]]}, "structure_after_r2scan": {"lattice_angstrom": [[9.228, 5.328, 0.0], [-9.228, 5.328, 0.0], [0.0, 0.0, 44.932]], "sites_fractional": [["Si", 0.9986, 0.4996, 0.6116], ["Si", 0.1642, 0.8275, 0.611], ["Si", 0.01, 0.9998, 0.6095], ["Si", 0.1651, 0.3288, 0.6109], ["Si", 0.3272, 0.6635, 0.6094], ["Si", 0.3337, 0.167, 0.6063], ["Si", 0.5023, 0.5069, 0.61], ["Si", 0.6672, 0.8359, 0.6087], ["Si", 0.4962, 0.0022, 0.6086], ["Si", 0.6637, 0.3318, 0.6099], ["Si", 0.8379, 0.6758, 0.6133], ["Si", 0.8292, 0.1595, 0.6112], ["C", 0.1632, 0.6635, 0.595], ["C", 0.3301, 0.9979, 0.5952], ["C", 0.1692, 0.1681, 0.5944], ["C", 0.3323, 0.4983, 0.5966], ["C", 0.498, 0.8346, 0.5966], ["C", 0.5011, 0.3373, 0.596], ["C", 0.669, 0.6701, 0.5965], ["C", 0.8378, 0.0001, 0.5965], ["C", 0.6671, 0.1667, 0.5962], ["C", 0.8305, 0.5014, 0.5987], ["C", 0.0016, 0.8318, 0.5957], ["C", 0.9964, 0.3297, 0.5981], ["Si", 0.1655, 0.6659, 0.5539], ["Si", 0.3317, 0.9985, 0.5535], ["Si", 0.167, 0.1669, 0.5532], ["Si", 0.3327, 0.4993, 0.5543], ["Si", 0.4991, 0.8335, 0.554], ["Si", 0.5005, 0.3349, 0.5537], ["Si", 0.6678, 0.6675, 0.5543], ["Si", 0.8348, 0.0003, 0.5541], ["Si", 0.6674, 0.167, 0.5539], ["Si", 0.8329, 0.5008, 0.5551], ["Si", 0.0001, 0.8324, 0.5542], ["Si", 0.9992, 0.3325, 0.5549], ["C", 0.1667, 0.5, 0.54], ["C", 0.3333, 0.8333, 0.54], ["C", 0.1667, 1.0, 0.54], ["C", 0.3333, 0.3333, 0.54], ["C", 0.5, 0.6667, 0.54], ["C", 0.5, 0.1667, 0.54], ["C", 0.6667, 0.5, 0.54], ["C", 0.8333, 0.8333, 0.54], ["C", 0.6667, 1.0, 0.54], ["C", 0.8333, 0.3333, 0.54], ["C", 0.0, 0.6667, 0.54], ["C", 0.0, 0.1667, 0.54], ["Si", 0.1667, 0.5, 0.4978], ["Si", 0.3333, 0.8333, 0.4978], ["Si", 0.1667, 1.0, 0.4978], ["Si", 0.3333, 0.3333, 0.4978], ["Si", 0.5, 0.6667, 0.4978], ["Si", 0.5, 0.1667, 0.4978], ["Si", 0.6667, 0.5, 0.4978], ["Si", 0.8333, 0.8333, 0.4978], ["Si", 0.6667, 1.0, 0.4978], ["Si", 0.8333, 0.3333, 0.4978], ["Si", 0.0, 0.6667, 0.4978], ["Si", 0.0, 0.1667, 0.4978], ["C", 0.1667, 0.6667, 0.4838], ["C", 0.3333, 0.0, 0.4838], ["C", 0.1667, 0.1667, 0.4838], ["C", 0.3333, 0.5, 0.4838], ["C", 0.5, 0.8333, 0.4838], ["C", 0.5, 0.3333, 0.4838], ["C", 0.6667, 0.6667, 0.4838], ["C", 0.8333, 0.0, 0.4838], ["C", 0.6667, 0.1667, 0.4838], ["C", 0.8333, 0.5, 0.4838], ["C", 0.0, 0.8333, 0.4838], ["C", 0.0, 0.3333, 0.4838], ["Si", 0.1667, 0.6667, 0.4418], ["Si", 0.3333, 0.0, 0.4418], ["Si", 0.1667, 0.1667, 0.4418], ["Si", 0.3333, 0.5, 0.4418], ["Si", 0.5, 0.8333, 0.4418], ["Si", 0.5, 0.3333, 0.4418], ["Si", 0.6667, 0.6667, 0.4418], ["Si", 0.8333, 0.0, 0.4418], ["Si", 0.6667, 0.1667, 0.4418], ["Si", 0.8333, 0.5, 0.4418], ["Si", 0.0, 0.8333, 0.4418], ["Si", 0.0, 0.3333, 0.4418], ["C", 1.0, 0.5, 0.4279], ["C", 0.1667, 0.8333, 0.4279], ["C", 0.0, 0.0, 0.4279], ["C", 0.1667, 0.3333, 0.4279], ["C", 0.3333, 0.6667, 0.4279], ["C", 0.3333, 0.1667, 0.4279], ["C", 0.5, 0.5, 0.4279], ["C", 0.6667, 0.8333, 0.4279], ["C", 0.5, 1.0, 0.4279], ["C", 0.6667, 0.3333, 0.4279], ["C", 0.8333, 0.6667, 0.4279], ["C", 0.8333, 0.1667, 0.4279], ["Si", 1.0, 0.5, 0.3858], ["Si", 0.1667, 0.8333, 0.3858], ["Si", 0.0, 0.0, 0.3858], ["Si", 0.1667, 0.3333, 0.3858], ["Si", 0.3333, 0.6667, 0.3858], ["Si", 0.3333, 0.1667, 0.3858], ["Si", 0.5, 0.5, 0.3858], ["Si", 0.6667, 0.8333, 0.3858], ["Si", 0.5, 1.0, 0.3858], ["Si", 0.6667, 0.3333, 0.3858], ["Si", 0.8333, 0.6667, 0.3858], ["Si", 0.8333, 0.1667, 0.3858], ["C", 0.1667, 0.6667, 0.3717], ["C", 0.3333, 0.0, 0.3717], ["C", 0.1667, 0.1667, 0.3717], ["C", 0.3333, 0.5, 0.3717], ["C", 0.5, 0.8333, 0.3717], ["C", 0.5, 0.3333, 0.3717], ["C", 0.6667, 0.6667, 0.3717], ["C", 0.8333, 0.0, 0.3717], ["C", 0.6667, 0.1667, 0.3717], ["C", 0.8333, 0.5, 0.3717], ["C", 0.0, 0.8333, 0.3717], ["C", 0.0, 0.3333, 0.3717], ["H", 0.1667, 0.6667, 0.3479], ["H", 0.3333, 0.0, 0.3479], ["H", 0.1667, 0.1667, 0.3479], ["H", 0.3333, 0.5, 0.3479], ["H", 0.5, 0.8333, 0.3479], ["H", 0.5, 0.3333, 0.3479], ["H", 0.6667, 0.6667, 0.3479], ["H", 0.8333, 0.0, 0.3479], ["H", 0.6667, 0.1667, 0.3479], ["H", 0.8333, 0.5, 0.3479], ["H", 0.0, 0.8333, 0.3479], ["H", 0.0, 0.3333, 0.3479], ["Si", 0.9993, 0.4991, 0.0036], ["Si", 0.1734, 0.8348, 0.9974], ["Si", 0.9967, 0.9972, 0.0], ["Si", 0.1647, 0.3342, 0.0008], ["Si", 0.3263, 0.66, 0.0008], ["Si", 0.3336, 0.1681, 0.9993], ["Si", 0.4983, 0.4987, 0.9999], ["Si", 0.6695, 0.8331, 0.9998], ["Si", 0.5007, 0.0006, 0.999], ["Si", 0.667, 0.3324, 0.9985], ["Si", 0.8343, 0.6699, 0.0003], ["Si", 0.8322, 0.1718, 0.9998], ["C", 0.1661, 0.6677, 0.0147], ["C", 0.3344, 0.0018, 0.0131], ["C", 0.1638, 0.1653, 0.0128], ["C", 0.3328, 0.4992, 0.0147], ["C", 0.4985, 0.8294, 0.0118], ["C", 0.5009, 0.3336, 0.0134], ["C", 0.6662, 0.666, 0.0138], ["C", 0.8325, 0.002, 0.0135], ["C", 0.6644, 0.1661, 0.014], ["C", 0.8326, 0.5019, 0.0133], ["C", 0.0039, 0.834, 0.0131], ["C", 0.9998, 0.3331, 0.0156], ["Si", 0.1668, 0.6675, 0.0564], ["Si", 0.3336, 0.0007, 0.0554], ["Si", 0.1658, 0.1661, 0.0556], ["Si", 0.3332, 0.4999, 0.0563], ["Si", 0.4998, 0.8323, 0.0554], ["Si", 0.5003, 0.3328, 0.0555], ["Si", 0.6663, 0.6663, 0.0559], ["Si", 0.8331, 0.0006, 0.0558], ["Si", 0.6656, 0.1665, 0.0557], ["Si", 0.8327, 0.5004, 0.056], ["Si", 0.0015, 0.8335, 0.0555], ["Si", 0.0001, 0.3328, 0.0567], ["C", 0.1667, 0.5, 0.0699], ["C", 0.3333, 0.8333, 0.0699], ["C", 0.1667, 1.0, 0.0699], ["C", 0.3333, 0.3333, 0.0699], ["C", 0.5, 0.6667, 0.0699], ["C", 0.5, 0.1667, 0.0699], ["C", 0.6667, 0.5, 0.0699], ["C", 0.8333, 0.8333, 0.0699], ["C", 0.6667, 1.0, 0.0699], ["C", 0.8333, 0.3333, 0.0699], ["C", 0.0, 0.6667, 0.0699], ["C", 0.0, 0.1667, 0.0699], ["Si", 0.1667, 0.5, 0.1121], ["Si", 0.3333, 0.8333, 0.1121], ["Si", 0.1667, 1.0, 0.1121], ["Si", 0.3333, 0.3333, 0.1121], ["Si", 0.5, 0.6667, 0.1121], ["Si", 0.5, 0.1667, 0.1121], ["Si", 0.6667, 0.5, 0.1121], ["Si", 0.8333, 0.8333, 0.1121], ["Si", 0.6667, 1.0, 0.1121], ["Si", 0.8333, 0.3333, 0.1121], ["Si", 0.0, 0.6667, 0.1121], ["Si", 0.0, 0.1667, 0.1121], ["C", 0.1667, 0.6667, 0.1261], ["C", 0.3333, 0.0, 0.1261], ["C", 0.1667, 0.1667, 0.1261], ["C", 0.3333, 0.5, 0.1261], ["C", 0.5, 0.8333, 0.1261], ["C", 0.5, 0.3333, 0.1261], ["C", 0.6667, 0.6667, 0.1261], ["C", 0.8333, 0.0, 0.1261], ["C", 0.6667, 0.1667, 0.1261], ["C", 0.8333, 0.5, 0.1261], ["C", 0.0, 0.8333, 0.1261], ["C", 0.0, 0.3333, 0.1261], ["Si", 0.1667, 0.6667, 0.1681], ["Si", 0.3333, 0.0, 0.1681], ["Si", 0.1667, 0.1667, 0.1681], ["Si", 0.3333, 0.5, 0.1681], ["Si", 0.5, 0.8333, 0.1681], ["Si", 0.5, 0.3333, 0.1681], ["Si", 0.6667, 0.6667, 0.1681], ["Si", 0.8333, 0.0, 0.1681], ["Si", 0.6667, 0.1667, 0.1681], ["Si", 0.8333, 0.5, 0.1681], ["Si", 0.0, 0.8333, 0.1681], ["Si", 0.0, 0.3333, 0.1681], ["C", 1.0, 0.5, 0.182], ["C", 0.1667, 0.8333, 0.182], ["C", 0.0, 0.0, 0.182], ["C", 0.1667, 0.3333, 0.182], ["C", 0.3333, 0.6667, 0.182], ["C", 0.3333, 0.1667, 0.182], ["C", 0.5, 0.5, 0.182], ["C", 0.6667, 0.8333, 0.182], ["C", 0.5, 1.0, 0.182], ["C", 0.6667, 0.3333, 0.182], ["C", 0.8333, 0.6667, 0.182], ["C", 0.8333, 0.1667, 0.182], ["Si", 1.0, 0.5, 0.2241], ["Si", 0.1667, 0.8333, 0.2241], ["Si", 0.0, 0.0, 0.2241], ["Si", 0.1667, 0.3333, 0.2241], ["Si", 0.3333, 0.6667, 0.2241], ["Si", 0.3333, 0.1667, 0.2241], ["Si", 0.5, 0.5, 0.2241], ["Si", 0.6667, 0.8333, 0.2241], ["Si", 0.5, 1.0, 0.2241], ["Si", 0.6667, 0.3333, 0.2241], ["Si", 0.8333, 0.6667, 0.2241], ["Si", 0.8333, 0.1667, 0.2241], ["C", 0.1667, 0.6667, 0.2382], ["C", 0.3333, 0.0, 0.2382], ["C", 0.1667, 0.1667, 0.2382], ["C", 0.3333, 0.5, 0.2382], ["C", 0.5, 0.8333, 0.2382], ["C", 0.5, 0.3333, 0.2382], ["C", 0.6667, 0.6667, 0.2382], ["C", 0.8333, 0.0, 0.2382], ["C", 0.6667, 0.1667, 0.2382], ["C", 0.8333, 0.5, 0.2382], ["C", 0.0, 0.8333, 0.2382], ["C", 0.0, 0.3333, 0.2382], ["H", 0.1667, 0.6667, 0.262], ["H", 0.3333, 0.0, 0.262], ["H", 0.1667, 0.1667, 0.262], ["H", 0.3333, 0.5, 0.262], ["H", 0.5, 0.8333, 0.262], ["H", 0.5, 0.3333, 0.262], ["H", 0.6667, 0.6667, 0.262], ["H", 0.8333, 0.0, 0.262], ["H", 0.6667, 0.1667, 0.262], ["H", 0.8333, 0.5, 0.262], ["H", 0.0, 0.8333, 0.262], ["H", 0.0, 0.3333, 0.262], ["O", 0.2157, 0.1733, 0.9028], ["Hf", 0.3371, 0.3366, 0.9379], ["O", 0.8006, 0.0374, 0.7565], ["Hf", 0.3654, 0.8767, 0.9305], ["N", 0.6237, 0.9612, 0.6925], ["O", 0.4818, 0.4904, 0.9638], ["O", 0.4892, 0.785, 0.7376], ["Hf", 0.185, 0.1618, 0.6733], ["O", 0.8225, 0.8325, 0.7311], ["O", 0.1607, 0.5598, 0.8029], ["P", 0.1429, 0.4859, 0.9509], ["O", 0.4305, 0.0403, 0.8202], ["O", 0.9573, 0.6438, 0.7676], ["N", 0.0917, 0.4736, 0.9175], ["O", 0.3258, 0.1831, 0.9631], ["O", 0.6987, 0.832, 0.9626], ["O", 0.6957, 0.402, 0.797], ["P", 0.2247, 0.5495, 0.893], ["N", 0.3804, 0.4083, 0.6914], ["P", 0.736, 0.98, 0.6683], ["Hf", 0.8955, 0.8018, 0.6907], ["Hf", 0.5073, 0.2265, 0.7944], ["O", 0.6673, 0.8503, 0.6453], ["O", 0.1626, 0.8846, 0.7507], ["O", 0.8544, 0.7086, 0.6488], ["P", 0.2106, 0.039, 0.8871], ["N", 0.1857, 0.5715, 0.8611], ["P", 0.7848, 0.14, 0.7796], ["P", 0.2823, 0.3611, 0.8017], ["O", 0.573, 0.8952, 0.8225], ["Hf", 0.897, 0.5228, 0.8056], ["Hf", 0.3487, 0.3244, 0.8634], ["O", 0.3782, 0.1736, 0.761], ["O", 0.6701, 0.6075, 0.6933], ["O", 0.1615, 0.2988, 0.6463], ["P", 0.2514, 0.4139, 0.7096], ["Hf", 0.3256, 0.6437, 0.7671], ["O", 0.3779, 0.832, 0.7878], ["O", 0.4628, 0.1603, 0.6922], ["O", 0.5572, 0.9334, 0.9062], ["O", 0.9704, 0.9695, 0.9628], ["N", 0.6992, 0.0942, 0.8602], ["O", 0.3461, 0.8052, 0.6963], ["O", 0.0599, 0.9175, 0.8796], ["O", 0.191, 0.2565, 0.7779], ["O", 0.6852, 0.3419, 0.9628], ["P", 0.8353, 0.8324, 0.9489], ["O", 0.0034, 0.5075, 0.6474], ["O", 0.3534, 0.1694, 0.6447], ["O", 0.5229, 0.5324, 0.6464], ["O", 0.7695, 0.4599, 0.9015], ["O", 0.7296, 0.8017, 0.7846], ["P", 0.6386, 0.4556, 0.8875], ["O", 0.4886, 0.0307, 0.6455], ["O", 0.5675, 0.373, 0.8583], ["N", 0.6151, 0.0935, 0.783], ["O", 0.8796, 0.2962, 0.7742], ["O", 0.0528, 0.0102, 0.6444], ["O", 0.4957, 0.3844, 0.9066], ["O", 0.9578, 0.4022, 0.8327], ["Hf", 0.8072, 0.3134, 0.9319], ["O", 0.8385, 0.8305, 0.9162], ["P", 0.5211, 0.5561, 0.6809], ["O", 0.8263, 0.0929, 0.8113], ["O", 0.7856, 0.9041, 0.8487], ["O", 0.1688, 0.4763, 0.6939], ["O", 0.8236, 0.1506, 0.9099], ["P", 0.6727, 0.0828, 0.8952], ["O", 0.6221, 0.1875, 0.9073], ["O", 0.0089, 0.701, 0.7112], ["O", 0.2873, 0.1139, 0.858], ["O", 0.1997, 0.8337, 0.9618], ["O", 0.3852, 0.3101, 0.8166], ["P", 0.1249, 0.4718, 0.8327], ["O", 0.6744, 0.6127, 0.8813], ["O", 0.8351, 0.6964, 0.9631], ["O", 0.8656, 0.9767, 0.6812], ["O", 0.8921, 0.6629, 0.8361], ["O", 0.1689, 0.6526, 0.7435], ["O", 0.4855, 0.6799, 0.6875], ["O", 0.627, 0.3003, 0.6471], ["P", 0.0744, 0.7236, 0.7437], ["O", 0.1517, 0.2443, 0.7144], ["O", 0.3027, 0.454, 0.8946], ["O", 0.9922, 0.984, 0.7707], ["Hf", 0.1739, 0.0845, 0.7466], ["O", 0.8369, 0.1992, 0.9647], ["O", 0.1677, 0.813, 0.6469], ["P", 0.4914, 0.1641, 0.6604], ["Hf", 0.8571, 0.777, 0.8653], ["O", 0.3834, 0.5184, 0.7923], ["O", 0.3113, 0.6554, 0.6449], ["P", 0.7262, 0.0009, 0.838], ["O", 0.7961, 0.1223, 0.6484], ["O", 0.324, 0.6981, 0.907], ["O", 0.302, 0.4866, 0.7393], ["O", 0.2845, 0.6318, 0.9631], ["O", 0.4988, 0.9887, 0.9632], ["O", 0.01, 0.4904, 0.9662], ["O", 0.2914, 0.9807, 0.9049], ["Hf", 0.168, 0.653, 0.6727], ["P", 0.4955, 0.9622, 0.8031], ["N", 0.1685, 0.3565, 0.9619], ["P", 0.83, 0.8986, 0.7619], ["P", 0.4899, 0.8168, 0.7044], ["N", 0.1993, 0.3642, 0.8325], ["O", 0.1034, 0.9944, 0.7032]]}, "definitions": "The barrier for holes is the channel's valence edge less the insulator's, and that for electrons is the insulator's conduction edge less the channel's. By our own rule, the glass's valence edge passes over one filled level for every 20 anions, which in oxides usually puts it 0.2 to 0.7 eV under the highest, and with nitrogen can put it further. Its conduction edge passes over up to as many empty levels that are spread over fewer than ten atoms.", "run_times": ["r²SCAN and HSE06 on the channel's crystal (8 atoms): 8 s on 16 vCPUs (Intel Xeon).", "melt, quench and vibrations of the glass with PET-MAD, 6 runs (112 atoms): 1,265 to 1,587 s each on 4 vCPUs (AMD EPYC, Intel Xeon).", "r²SCAN relaxation of the glass in the DFT code, 5 runs (112 atoms): 428 to 1,208 s each on 16 vCPUs (Intel Xeon).", "levels of the glass in the DFT code, once with HSE06 and twice with dielectric-dependent PBE0, 5 runs (112 atoms): 635 to 1,369 s each on 16 vCPUs (Intel Xeon).", "r²SCAN relaxation of the glass in the DFT code, with no result: 1,023 s on 16 vCPUs (Intel Xeon).", "melt and quench of the insulator on the channel with PET-MAD, 10 runs (275 atoms): 867 to 1,496 s each on 16 vCPUs (AMD EPYC, Intel Xeon).", "r²SCAN relaxation of the stack in the DFT code, 10 runs (371 atoms): 258 to 709 s each on 16 vCPUs (Intel Xeon)."]}